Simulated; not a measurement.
{"material": "amorphous Ti₀.₉Mg₀.₁O₁.₉ on 4H-SiC", "family": "amorphous insulators on GaN and silicon carbide", "design": {"channel": "4H-SiC", "host": "Ti", "guest": "Mg", "share": 0.1, "nitrogen": 0}, "what": "one periodic stack of amorphous Ti₀.₉Mg₀.₁O₁.₉ and 4H-SiC(0001), with two interfaces", "formula": "Mg3Ti31C120H24O77Si120", "method": "Quenched from the melt with the learned potential PET-MAD, and partly relaxed in r²SCAN with the channel's inner planes held. The barriers use this stack's line-up, HSE06 edges for the channel, and dielectric-dependent PBE0 edges for the vibrating glass. The channel is two mirrored halves, whose backs are capped with hydrogen and face each other across a gap.", "check_against_measurements": {"summary": "Barriers for holes were compared with 18 photoemission values from three groups, mostly of simple oxides on GaN. A change of insulator within one group's values was 0.63 eV off, against 1.03 eV for predicting no change, but among the metal oxides alone it was hardly better than predicting no change. Barriers for electrons failed the same check (1.6 eV off, no better than no change), and oxynitrides, the interface's own dipole and the other properties are unchecked.", "properties": {"barrier for holes": {"bar": "missed, with an error in a change of 0.63 eV, where 0.5 was allowed and predicting no change gives 1.03", "least_change_taken_as_resolved": "0.65 eV"}}, "failed": {"barrier for electrons": "an error in a change of 1.63 eV, against a bar of 0.50 and 1.60 for predicting no change"}}, "known_limit": "Against 12 measured cases on GaN and SiC, ten of this method's conduction edges were within about 0.8 eV, as often high as low. MgO's was about 3 eV too low, and that of an oxide of Al and Ti 1.5 eV too high. So a change in the barrier for electrons between insulators was no better than predicting none.", "caveats": ["By our own rule, a cell is partly crystallised if its cations' strongest Bragg peak is over half a perfect crystal's. Glassy ones have 0.15 to 0.4 of it, and some lie between.", "The hybrid's gaps of these glasses can miss those of real films by about 2 eV either way. Silica's is 9.9 eV against a measured 8.9 (Afanas'ev and Stesmans, 2000), and MgO's barriers on GaN are 2.3 eV for holes and 0.1 for electrons, against a measured 1.2 and 2.8 (Supardan and colleagues, 2019)."], "quench_ps": 13.8, "partly_crystallised": false, "strongest_bragg_peak_of_the_cations": 0.265, "barriers_ev": {"electrons": -0.527, "holes": 2.039}, "r2scan_gap_at_one_k_point_ev": 1.651, "largest_force_left_ev_angstrom": 0.09, "structure_from_learned_potential": {"lattice_angstrom": [[9.228, 5.328, 0.0], [-9.228, 5.328, 0.0], [0.0, 0.0, 45.03]], "sites_fractional": [["Si", 0.0042, 0.5073, 0.6071], ["Si", 0.1693, 0.8387, 0.6084], ["Si", 0.0021, 0.0009, 0.61], ["Si", 0.1682, 0.3375, 0.6073], ["Si", 0.3314, 0.6718, 0.6096], ["Si", 0.3329, 0.1693, 0.6082], ["Si", 0.503, 0.5078, 0.6091], ["Si", 0.6671, 0.836, 0.6097], ["Si", 0.4985, 0.0062, 0.61], ["Si", 0.6675, 0.3386, 0.6081], ["Si", 0.8349, 0.6741, 0.6094], ["Si", 0.835, 0.1722, 0.6086], ["C", 0.168, 0.6721, 0.5939], ["C", 0.3339, 0.0037, 0.5941], ["C", 0.1662, 0.1688, 0.5947], ["C", 0.3356, 0.506, 0.595], ["C", 0.5006, 0.8385, 0.5962], ["C", 0.5003, 0.3382, 0.5953], ["C", 0.6688, 0.6714, 0.5943], ["C", 0.8351, 0.004, 0.5962], ["C", 0.6668, 0.1702, 0.5949], ["C", 0.8349, 0.5059, 0.5948], ["C", 0.0018, 0.8362, 0.5946], ["C", 0.0012, 0.3379, 0.594], ["Si", 0.1669, 0.6677, 0.5524], ["Si", 0.3334, 0.0003, 0.5526], ["Si", 0.1662, 0.1663, 0.5528], ["Si", 0.3341, 0.5015, 0.553], ["Si", 0.5001, 0.8343, 0.5536], ["Si", 0.5, 0.3342, 0.553], ["Si", 0.6672, 0.6675, 0.5529], ["Si", 0.8336, 0.0005, 0.5535], ["Si", 0.6663, 0.1668, 0.553], ["Si", 0.8335, 0.5014, 0.5528], ["Si", 0.0001, 0.8336, 0.5529], ["Si", 0.9999, 0.3339, 0.5524], ["C", 0.1667, 0.5, 0.5388], ["C", 0.3333, 0.8333, 0.5388], ["C", 0.1667, 1.0, 0.5388], ["C", 0.3333, 0.3333, 0.5388], ["C", 0.5, 0.6667, 0.5388], ["C", 0.5, 0.1667, 0.5388], ["C", 0.6667, 0.5, 0.5388], ["C", 0.8333, 0.8333, 0.5388], ["C", 0.6667, 1.0, 0.5388], ["C", 0.8333, 0.3333, 0.5388], ["C", 0.0, 0.6667, 0.5388], ["C", 0.0, 0.1667, 0.5388], ["Si", 0.1667, 0.5, 0.4968], ["Si", 0.3333, 0.8333, 0.4968], ["Si", 0.1667, 1.0, 0.4968], ["Si", 0.3333, 0.3333, 0.4968], ["Si", 0.5, 0.6667, 0.4968], ["Si", 0.5, 0.1667, 0.4968], ["Si", 0.6667, 0.5, 0.4968], ["Si", 0.8333, 0.8333, 0.4968], ["Si", 0.6667, 1.0, 0.4968], ["Si", 0.8333, 0.3333, 0.4968], ["Si", 0.0, 0.6667, 0.4968], ["Si", 0.0, 0.1667, 0.4968], ["C", 0.1667, 0.6667, 0.4827], ["C", 0.3333, 0.0, 0.4827], ["C", 0.1667, 0.1667, 0.4827], ["C", 0.3333, 0.5, 0.4827], ["C", 0.5, 0.8333, 0.4827], ["C", 0.5, 0.3333, 0.4827], ["C", 0.6667, 0.6667, 0.4827], ["C", 0.8333, 0.0, 0.4827], ["C", 0.6667, 0.1667, 0.4827], ["C", 0.8333, 0.5, 0.4827], ["C", 0.0, 0.8333, 0.4827], ["C", 0.0, 0.3333, 0.4827], ["Si", 0.1667, 0.6667, 0.4408], ["Si", 0.3333, 0.0, 0.4408], ["Si", 0.1667, 0.1667, 0.4408], ["Si", 0.3333, 0.5, 0.4408], ["Si", 0.5, 0.8333, 0.4408], ["Si", 0.5, 0.3333, 0.4408], ["Si", 0.6667, 0.6667, 0.4408], ["Si", 0.8333, 0.0, 0.4408], ["Si", 0.6667, 0.1667, 0.4408], ["Si", 0.8333, 0.5, 0.4408], ["Si", 0.0, 0.8333, 0.4408], ["Si", 0.0, 0.3333, 0.4408], ["C", 1.0, 0.5, 0.427], ["C", 0.1667, 0.8333, 0.427], ["C", 0.0, 0.0, 0.427], ["C", 0.1667, 0.3333, 0.427], ["C", 0.3333, 0.6667, 0.427], ["C", 0.3333, 0.1667, 0.427], ["C", 0.5, 0.5, 0.427], ["C", 0.6667, 0.8333, 0.427], ["C", 0.5, 1.0, 0.427], ["C", 0.6667, 0.3333, 0.427], ["C", 0.8333, 0.6667, 0.427], ["C", 0.8333, 0.1667, 0.427], ["Si", 1.0, 0.5, 0.3849], ["Si", 0.1667, 0.8333, 0.3849], ["Si", 0.0, 0.0, 0.3849], ["Si", 0.1667, 0.3333, 0.3849], ["Si", 0.3333, 0.6667, 0.3849], ["Si", 0.3333, 0.1667, 0.3849], ["Si", 0.5, 0.5, 0.3849], ["Si", 0.6667, 0.8333, 0.3849], ["Si", 0.5, 1.0, 0.3849], ["Si", 0.6667, 0.3333, 0.3849], ["Si", 0.8333, 0.6667, 0.3849], ["Si", 0.8333, 0.1667, 0.3849], ["C", 0.1667, 0.6667, 0.3709], ["C", 0.3333, 0.0, 0.3709], ["C", 0.1667, 0.1667, 0.3709], ["C", 0.3333, 0.5, 0.3709], ["C", 0.5, 0.8333, 0.3709], ["C", 0.5, 0.3333, 0.3709], ["C", 0.6667, 0.6667, 0.3709], ["C", 0.8333, 0.0, 0.3709], ["C", 0.6667, 0.1667, 0.3709], ["C", 0.8333, 0.5, 0.3709], ["C", 0.0, 0.8333, 0.3709], ["C", 0.0, 0.3333, 0.3709], ["H", 0.1667, 0.6667, 0.3472], ["H", 0.3333, 0.0, 0.3472], ["H", 0.1667, 0.1667, 0.3472], ["H", 0.3333, 0.5, 0.3472], ["H", 0.5, 0.8333, 0.3472], ["H", 0.5, 0.3333, 0.3472], ["H", 0.6667, 0.6667, 0.3472], ["H", 0.8333, 0.0, 0.3472], ["H", 0.6667, 0.1667, 0.3472], ["H", 0.8333, 0.5, 0.3472], ["H", 0.0, 0.8333, 0.3472], ["H", 0.0, 0.3333, 0.3472], ["Si", 0.9996, 0.5008, 0.0002], ["Si", 0.1672, 0.8375, 0.0005], ["Si", 0.998, 0.0017, 0.0004], ["Si", 0.1646, 0.3348, 0.001], ["Si", 0.3322, 0.6673, 0.0009], ["Si", 0.3312, 0.1704, 0.999], ["Si", 0.4967, 0.4996, 0.0001], ["Si", 0.6688, 0.8339, 0.9997], ["Si", 0.4983, 0.9968, 0.9999], ["Si", 0.6676, 0.3333, 0.0], ["Si", 0.8327, 0.6686, 0.9997], ["Si", 0.8315, 0.1699, 0.0003], ["C", 0.1657, 0.6694, 0.014], ["C", 0.3338, 0.0039, 0.0135], ["C", 0.1652, 0.1678, 0.0142], ["C", 0.3316, 0.5008, 0.0145], ["C", 0.5007, 0.8321, 0.014], ["C", 0.4996, 0.3337, 0.0133], ["C", 0.665, 0.6655, 0.0138], ["C", 0.8327, 0.0024, 0.0141], ["C", 0.6635, 0.165, 0.014], ["C", 0.8335, 0.502, 0.0136], ["C", 0.9999, 0.8353, 0.0139], ["C", 0.9991, 0.3351, 0.0148], ["Si", 0.1663, 0.6671, 0.056], ["Si", 0.3336, 0.0011, 0.0557], ["Si", 0.1663, 0.1667, 0.0559], ["Si", 0.3332, 0.5003, 0.0561], ["Si", 0.5005, 0.8331, 0.0558], ["Si", 0.4999, 0.3332, 0.0556], ["Si", 0.6662, 0.6663, 0.0557], ["Si", 0.8332, 0.0005, 0.0558], ["Si", 0.6659, 0.1661, 0.0558], ["Si", 0.8334, 0.5005, 0.0557], ["Si", 0.0, 0.8336, 0.0559], ["Si", 0.9998, 0.3336, 0.0562], ["C", 0.1667, 0.5, 0.0698], ["C", 0.3333, 0.8333, 0.0698], ["C", 0.1667, 1.0, 0.0698], ["C", 0.3333, 0.3333, 0.0698], ["C", 0.5, 0.6667, 0.0698], ["C", 0.5, 0.1667, 0.0698], ["C", 0.6667, 0.5, 0.0698], ["C", 0.8333, 0.8333, 0.0698], ["C", 0.6667, 1.0, 0.0698], ["C", 0.8333, 0.3333, 0.0698], ["C", 0.0, 0.6667, 0.0698], ["C", 0.0, 0.1667, 0.0698], ["Si", 0.1667, 0.5, 0.1118], ["Si", 0.3333, 0.8333, 0.1118], ["Si", 0.1667, 1.0, 0.1118], ["Si", 0.3333, 0.3333, 0.1118], ["Si", 0.5, 0.6667, 0.1118], ["Si", 0.5, 0.1667, 0.1118], ["Si", 0.6667, 0.5, 0.1118], ["Si", 0.8333, 0.8333, 0.1118], ["Si", 0.6667, 1.0, 0.1118], ["Si", 0.8333, 0.3333, 0.1118], ["Si", 0.0, 0.6667, 0.1118], ["Si", 0.0, 0.1667, 0.1118], ["C", 0.1667, 0.6667, 0.1258], ["C", 0.3333, 0.0, 0.1258], ["C", 0.1667, 0.1667, 0.1258], ["C", 0.3333, 0.5, 0.1258], ["C", 0.5, 0.8333, 0.1258], ["C", 0.5, 0.3333, 0.1258], ["C", 0.6667, 0.6667, 0.1258], ["C", 0.8333, 0.0, 0.1258], ["C", 0.6667, 0.1667, 0.1258], ["C", 0.8333, 0.5, 0.1258], ["C", 0.0, 0.8333, 0.1258], ["C", 0.0, 0.3333, 0.1258], ["Si", 0.1667, 0.6667, 0.1678], ["Si", 0.3333, 0.0, 0.1678], ["Si", 0.1667, 0.1667, 0.1678], ["Si", 0.3333, 0.5, 0.1678], ["Si", 0.5, 0.8333, 0.1678], ["Si", 0.5, 0.3333, 0.1678], ["Si", 0.6667, 0.6667, 0.1678], ["Si", 0.8333, 0.0, 0.1678], ["Si", 0.6667, 0.1667, 0.1678], ["Si", 0.8333, 0.5, 0.1678], ["Si", 0.0, 0.8333, 0.1678], ["Si", 0.0, 0.3333, 0.1678], ["C", 1.0, 0.5, 0.1816], ["C", 0.1667, 0.8333, 0.1816], ["C", 0.0, 0.0, 0.1816], ["C", 0.1667, 0.3333, 0.1816], ["C", 0.3333, 0.6667, 0.1816], ["C", 0.3333, 0.1667, 0.1816], ["C", 0.5, 0.5, 0.1816], ["C", 0.6667, 0.8333, 0.1816], ["C", 0.5, 1.0, 0.1816], ["C", 0.6667, 0.3333, 0.1816], ["C", 0.8333, 0.6667, 0.1816], ["C", 0.8333, 0.1667, 0.1816], ["Si", 1.0, 0.5, 0.2237], ["Si", 0.1667, 0.8333, 0.2237], ["Si", 0.0, 0.0, 0.2237], ["Si", 0.1667, 0.3333, 0.2237], ["Si", 0.3333, 0.6667, 0.2237], ["Si", 0.3333, 0.1667, 0.2237], ["Si", 0.5, 0.5, 0.2237], ["Si", 0.6667, 0.8333, 0.2237], ["Si", 0.5, 1.0, 0.2237], ["Si", 0.6667, 0.3333, 0.2237], ["Si", 0.8333, 0.6667, 0.2237], ["Si", 0.8333, 0.1667, 0.2237], ["C", 0.1667, 0.6667, 0.2377], ["C", 0.3333, 0.0, 0.2377], ["C", 0.1667, 0.1667, 0.2377], ["C", 0.3333, 0.5, 0.2377], ["C", 0.5, 0.8333, 0.2377], ["C", 0.5, 0.3333, 0.2377], ["C", 0.6667, 0.6667, 0.2377], ["C", 0.8333, 0.0, 0.2377], ["C", 0.6667, 0.1667, 0.2377], ["C", 0.8333, 0.5, 0.2377], ["C", 0.0, 0.8333, 0.2377], ["C", 0.0, 0.3333, 0.2377], ["H", 0.1667, 0.6667, 0.2614], ["H", 0.3333, 0.0, 0.2614], ["H", 0.1667, 0.1667, 0.2614], ["H", 0.3333, 0.5, 0.2614], ["H", 0.5, 0.8333, 0.2614], ["H", 0.5, 0.3333, 0.2614], ["H", 0.6667, 0.6667, 0.2614], ["H", 0.8333, 0.0, 0.2614], ["H", 0.6667, 0.1667, 0.2614], ["H", 0.8333, 0.5, 0.2614], ["H", 0.0, 0.8333, 0.2614], ["H", 0.0, 0.3333, 0.2614], ["O", 0.4836, 0.2061, 0.6958], ["O", 0.6637, 0.1282, 0.8001], ["Ti", 0.4045, 0.362, 0.7809], ["Ti", 0.1911, 0.7011, 0.6742], ["O", 0.2218, 0.5546, 0.6985], ["Ti", 0.6585, 0.2656, 0.8228], ["O", 0.4724, 0.4826, 0.964], ["O", 0.4768, 0.3522, 0.9126], ["O", 0.693, 0.8711, 0.756], ["O", 0.2504, 0.3455, 0.8541], ["O", 0.5463, 0.6991, 0.7037], ["Ti", 0.032, 0.5421, 0.8383], ["O", 0.8515, 0.3956, 0.8304], ["O", 0.8403, 0.196, 0.645], ["O", 0.0479, 0.2621, 0.8047], ["O", 0.5735, 0.3732, 0.8055], ["O", 0.0053, 0.9818, 0.6457], ["O", 0.8038, 0.175, 0.7449], ["O", 1.0, 0.3465, 0.9184], ["Ti", 0.3217, 0.843, 0.9403], ["O", 0.8664, 0.7438, 0.7521], ["O", 0.3162, 0.6661, 0.9644], ["O", 0.0383, 0.7098, 0.6902], ["O", 0.5009, 0.9987, 0.7497], ["O", 0.5352, 0.6569, 0.8569], ["Ti", 0.5459, 0.3759, 0.7182], ["O", 0.9953, 0.4594, 0.7625], ["Ti", 0.0388, 0.8963, 0.763], ["Ti", 0.1337, 0.1876, 0.8305], ["Ti", 0.6053, 0.547, 0.8283], ["O", 0.8328, 0.8161, 0.6966], ["O", 0.5553, 0.902, 0.8849], ["O", 0.2757, 0.2189, 0.8037], ["Ti", 0.7102, 0.7354, 0.7341], ["O", 0.6539, 0.4773, 0.8617], ["O", 0.5416, 0.55, 0.7478], ["O", 0.28, 0.4601, 0.9148], ["Ti", 0.6519, 0.6726, 0.6699], ["Ti", 0.9887, 0.0096, 0.8881], ["O", 0.986, 0.1756, 0.8658], ["O", 0.6618, 0.5345, 0.6973], ["O", 0.1354, 0.1728, 0.9126], ["Ti", 0.6569, 0.4937, 0.9008], ["O", 0.5175, 0.5268, 0.6453], ["Ti", 0.2048, 0.1705, 0.7183], ["Ti", 0.9471, 0.8246, 0.8339], ["O", 0.2645, 0.4194, 0.7601], ["O", 0.1878, 0.8605, 0.7576], ["Ti", 0.8239, 0.822, 0.9387], ["O", 0.6792, 0.3719, 0.7439], ["Ti", 0.6552, 0.803, 0.8813], ["Ti", 0.3439, 0.351, 0.9375], ["Ti", 0.1179, 0.3349, 0.885], ["O", 0.3071, 0.6737, 0.6451], ["Ti", 0.1219, 0.4235, 0.782], ["Ti", 0.8404, 0.3521, 0.6612], ["Ti", 0.6685, 0.0298, 0.7656], ["O", 0.1695, 0.3401, 0.6431], ["Ti", 0.3905, 0.5744, 0.7281], ["O", 0.174, 0.8415, 0.6452], ["Ti", 0.9904, 0.8452, 0.6742], ["O", 0.165, 0.3375, 0.9645], ["O", 0.4856, 0.0211, 0.646], ["O", 0.181, 0.5633, 0.8121], ["O", 0.3261, 0.8641, 0.6963], ["O", 0.3769, 0.2537, 0.7458], ["O", 0.8385, 0.6896, 0.9637], ["O", 0.6902, 0.8349, 0.9639], ["O", 0.9996, 0.8782, 0.9132], ["O", 0.0835, 0.2285, 0.7012], ["O", 0.3503, 0.6984, 0.7487], ["Mg", 0.3301, 0.5515, 0.8397], ["O", 0.0959, 0.015, 0.8534], ["O", 0.3157, 0.1788, 0.9625], ["O", 0.7726, 0.6899, 0.8161], ["O", 0.6841, 0.3484, 0.6446], ["O", 0.6651, 0.8209, 0.6457], ["O", 0.1246, 0.4996, 0.8673], ["O", 0.1819, 0.8543, 0.9633], ["O", 0.8778, 0.3815, 0.6996], ["O", 0.0231, 0.7073, 0.8421], ["O", 0.3548, 0.3924, 0.7026], ["O", 0.8276, 0.8648, 0.8612], ["O", 0.6818, 0.6824, 0.9102], ["O", 0.0169, 0.936, 0.8013], ["Ti", 0.5336, 0.0601, 0.8901], ["Ti", 0.3305, 0.8513, 0.7378], ["O", 0.8252, 0.973, 0.9126], ["O", 0.0775, 0.0653, 0.7466], ["O", 0.0044, 0.5081, 0.6443], ["O", 0.6851, 0.3333, 0.9642], ["O", 0.4791, 0.9665, 0.9643], ["Ti", 0.8386, 0.3578, 0.7385], ["Mg", 0.171, 0.0133, 0.9373], ["Mg", 0.9786, 0.1639, 0.9414], ["O", 0.1801, 0.0188, 0.6942], ["O", 0.8339, 0.6892, 0.6463], ["O", 0.5602, 0.1602, 0.8554], ["O", 0.3577, 0.9834, 0.9124], ["O", 0.6806, 0.1783, 0.9131], ["Ti", 0.163, 0.5187, 0.9374], ["O", 0.8031, 0.4703, 0.9133], ["O", 0.4411, 0.5189, 0.8075], ["O", 0.2044, 0.6773, 0.9175], ["Ti", 0.809, 0.3287, 0.936], ["Ti", 0.203, 0.3879, 0.6815], ["Ti", 0.3693, 0.0587, 0.6716], ["O", 0.0033, 0.4942, 0.9637], ["O", 0.8365, 0.1858, 0.9644], ["O", 0.3328, 0.1628, 0.6443], ["O", 0.9949, 0.0012, 0.9637]]}, "structure_after_r2scan": {"lattice_angstrom": [[9.228, 5.328, 0.0], [-9.228, 5.328, 0.0], [0.0, 0.0, 45.03]], "sites_fractional": [["Si", 0.0032, 0.5031, 0.6067], ["Si", 0.1685, 0.8351, 0.6081], ["Si", 0.0014, 0.997, 0.61], ["Si", 0.1674, 0.3335, 0.6075], ["Si", 0.3308, 0.6682, 0.6087], ["Si", 0.3325, 0.1653, 0.6081], ["Si", 0.5021, 0.5029, 0.6086], ["Si", 0.6659, 0.8313, 0.6096], ["Si", 0.4982, 0.0019, 0.6091], ["Si", 0.6673, 0.3347, 0.6079], ["Si", 0.8339, 0.6695, 0.6086], ["Si", 0.8342, 0.1687, 0.6081], ["C", 0.167, 0.6689, 0.5937], ["C", 0.3333, 0.0004, 0.5939], ["C", 0.1659, 0.1656, 0.595], ["C", 0.3345, 0.5021, 0.595], ["C", 0.5005, 0.8348, 0.5959], ["C", 0.4999, 0.3342, 0.5953], ["C", 0.6678, 0.6677, 0.5941], ["C", 0.8341, 0.0003, 0.5964], ["C", 0.6663, 0.1668, 0.5947], ["C", 0.8343, 0.5022, 0.5946], ["C", 0.0011, 0.8329, 0.5944], ["C", 0.0011, 0.3345, 0.594], ["Si", 0.1666, 0.6672, 0.5523], ["Si", 0.3331, 0.9998, 0.5525], ["Si", 0.1661, 0.1658, 0.5529], ["Si", 0.3338, 0.5007, 0.5529], ["Si", 0.5002, 0.8336, 0.5533], ["Si", 0.5, 0.3334, 0.5529], ["Si", 0.6669, 0.6669, 0.5526], ["Si", 0.8334, 0.9998, 0.5534], ["Si", 0.6662, 0.1662, 0.5528], ["Si", 0.8334, 0.5008, 0.5526], ["Si", 0.0001, 0.8331, 0.5528], ["Si", 0.0001, 0.3333, 0.5524], ["C", 0.1667, 0.5, 0.5388], ["C", 0.3333, 0.8333, 0.5388], ["C", 0.1667, 1.0, 0.5388], ["C", 0.3333, 0.3333, 0.5388], ["C", 0.5, 0.6667, 0.5388], ["C", 0.5, 0.1667, 0.5388], ["C", 0.6667, 0.5, 0.5388], ["C", 0.8333, 0.8333, 0.5388], ["C", 0.6667, 1.0, 0.5388], ["C", 0.8333, 0.3333, 0.5388], ["C", 0.0, 0.6667, 0.5388], ["C", 0.0, 0.1667, 0.5388], ["Si", 0.1667, 0.5, 0.4968], ["Si", 0.3333, 0.8333, 0.4968], ["Si", 0.1667, 1.0, 0.4968], ["Si", 0.3333, 0.3333, 0.4968], ["Si", 0.5, 0.6667, 0.4968], ["Si", 0.5, 0.1667, 0.4968], ["Si", 0.6667, 0.5, 0.4968], ["Si", 0.8333, 0.8333, 0.4968], ["Si", 0.6667, 1.0, 0.4968], ["Si", 0.8333, 0.3333, 0.4968], ["Si", 0.0, 0.6667, 0.4968], ["Si", 0.0, 0.1667, 0.4968], ["C", 0.1667, 0.6667, 0.4827], ["C", 0.3333, 0.0, 0.4827], ["C", 0.1667, 0.1667, 0.4827], ["C", 0.3333, 0.5, 0.4827], ["C", 0.5, 0.8333, 0.4827], ["C", 0.5, 0.3333, 0.4827], ["C", 0.6667, 0.6667, 0.4827], ["C", 0.8333, 0.0, 0.4827], ["C", 0.6667, 0.1667, 0.4827], ["C", 0.8333, 0.5, 0.4827], ["C", 0.0, 0.8333, 0.4827], ["C", 0.0, 0.3333, 0.4827], ["Si", 0.1667, 0.6667, 0.4408], ["Si", 0.3333, 0.0, 0.4408], ["Si", 0.1667, 0.1667, 0.4408], ["Si", 0.3333, 0.5, 0.4408], ["Si", 0.5, 0.8333, 0.4408], ["Si", 0.5, 0.3333, 0.4408], ["Si", 0.6667, 0.6667, 0.4408], ["Si", 0.8333, 0.0, 0.4408], ["Si", 0.6667, 0.1667, 0.4408], ["Si", 0.8333, 0.5, 0.4408], ["Si", 0.0, 0.8333, 0.4408], ["Si", 0.0, 0.3333, 0.4408], ["C", 1.0, 0.5, 0.427], ["C", 0.1667, 0.8333, 0.427], ["C", 0.0, 0.0, 0.427], ["C", 0.1667, 0.3333, 0.427], ["C", 0.3333, 0.6667, 0.427], ["C", 0.3333, 0.1667, 0.427], ["C", 0.5, 0.5, 0.427], ["C", 0.6667, 0.8333, 0.427], ["C", 0.5, 1.0, 0.427], ["C", 0.6667, 0.3333, 0.427], ["C", 0.8333, 0.6667, 0.427], ["C", 0.8333, 0.1667, 0.427], ["Si", 1.0, 0.5, 0.3849], ["Si", 0.1667, 0.8333, 0.3849], ["Si", 0.0, 0.0, 0.3849], ["Si", 0.1667, 0.3333, 0.3849], ["Si", 0.3333, 0.6667, 0.3849], ["Si", 0.3333, 0.1667, 0.3849], ["Si", 0.5, 0.5, 0.3849], ["Si", 0.6667, 0.8333, 0.3849], ["Si", 0.5, 1.0, 0.3849], ["Si", 0.6667, 0.3333, 0.3849], ["Si", 0.8333, 0.6667, 0.3849], ["Si", 0.8333, 0.1667, 0.3849], ["C", 0.1667, 0.6667, 0.3709], ["C", 0.3333, 0.0, 0.3709], ["C", 0.1667, 0.1667, 0.3709], ["C", 0.3333, 0.5, 0.3709], ["C", 0.5, 0.8333, 0.3709], ["C", 0.5, 0.3333, 0.3709], ["C", 0.6667, 0.6667, 0.3709], ["C", 0.8333, 0.0, 0.3709], ["C", 0.6667, 0.1667, 0.3709], ["C", 0.8333, 0.5, 0.3709], ["C", 0.0, 0.8333, 0.3709], ["C", 0.0, 0.3333, 0.3709], ["H", 0.1667, 0.6667, 0.3472], ["H", 0.3333, 0.0, 0.3472], ["H", 0.1667, 0.1667, 0.3472], ["H", 0.3333, 0.5, 0.3472], ["H", 0.5, 0.8333, 0.3472], ["H", 0.5, 0.3333, 0.3472], ["H", 0.6667, 0.6667, 0.3472], ["H", 0.8333, 0.0, 0.3472], ["H", 0.6667, 0.1667, 0.3472], ["H", 0.8333, 0.5, 0.3472], ["H", 0.0, 0.8333, 0.3472], ["H", 0.0, 0.3333, 0.3472], ["Si", 0.9992, 0.4979, 1.0], ["Si", 0.1676, 0.8352, 0.0004], ["Si", 0.9977, 0.9989, 0.0008], ["Si", 0.1647, 0.3323, 0.0011], ["Si", 0.3323, 0.665, 0.0009], ["Si", 0.3313, 0.1676, 0.9995], ["Si", 0.4972, 0.4977, 0.0004], ["Si", 0.6687, 0.8318, 0.9998], ["Si", 0.498, 0.9946, 0.9998], ["Si", 0.6675, 0.3307, 0.9999], ["Si", 0.8327, 0.6658, 0.9999], ["Si", 0.8315, 0.1672, 0.0004], ["C", 0.1655, 0.6671, 0.0137], ["C", 0.3337, 0.0016, 0.0135], ["C", 0.165, 0.1655, 0.0142], ["C", 0.3318, 0.499, 0.0144], ["C", 0.5008, 0.8302, 0.0138], ["C", 0.5001, 0.3319, 0.0132], ["C", 0.6651, 0.6638, 0.0138], ["C", 0.8324, 0.0002, 0.014], ["C", 0.6635, 0.163, 0.0139], ["C", 0.8334, 0.4996, 0.0134], ["C", 0.0001, 0.8329, 0.0138], ["C", 0.9991, 0.3329, 0.0146], ["Si", 0.1661, 0.6666, 0.0558], ["Si", 0.3335, 0.0007, 0.0557], ["Si", 0.1661, 0.1663, 0.056], ["Si", 0.3331, 0.5, 0.0561], ["Si", 0.5005, 0.8327, 0.0558], ["Si", 0.5, 0.3328, 0.0556], ["Si", 0.6661, 0.6659, 0.0557], ["Si", 0.8331, 0.0002, 0.0559], ["Si", 0.6658, 0.1656, 0.0558], ["Si", 0.8334, 0.5, 0.0556], ["Si", 0.0002, 0.8332, 0.0559], ["Si", 0.9998, 0.3332, 0.0561], ["C", 0.1667, 0.5, 0.0698], ["C", 0.3333, 0.8333, 0.0698], ["C", 0.1667, 1.0, 0.0698], ["C", 0.3333, 0.3333, 0.0698], ["C", 0.5, 0.6667, 0.0698], ["C", 0.5, 0.1667, 0.0698], ["C", 0.6667, 0.5, 0.0698], ["C", 0.8333, 0.8333, 0.0698], ["C", 0.6667, 1.0, 0.0698], ["C", 0.8333, 0.3333, 0.0698], ["C", 0.0, 0.6667, 0.0698], ["C", 0.0, 0.1667, 0.0698], ["Si", 0.1667, 0.5, 0.1118], ["Si", 0.3333, 0.8333, 0.1118], ["Si", 0.1667, 1.0, 0.1118], ["Si", 0.3333, 0.3333, 0.1118], ["Si", 0.5, 0.6667, 0.1118], ["Si", 0.5, 0.1667, 0.1118], ["Si", 0.6667, 0.5, 0.1118], ["Si", 0.8333, 0.8333, 0.1118], ["Si", 0.6667, 1.0, 0.1118], ["Si", 0.8333, 0.3333, 0.1118], ["Si", 0.0, 0.6667, 0.1118], ["Si", 0.0, 0.1667, 0.1118], ["C", 0.1667, 0.6667, 0.1258], ["C", 0.3333, 0.0, 0.1258], ["C", 0.1667, 0.1667, 0.1258], ["C", 0.3333, 0.5, 0.1258], ["C", 0.5, 0.8333, 0.1258], ["C", 0.5, 0.3333, 0.1258], ["C", 0.6667, 0.6667, 0.1258], ["C", 0.8333, 0.0, 0.1258], ["C", 0.6667, 0.1667, 0.1258], ["C", 0.8333, 0.5, 0.1258], ["C", 0.0, 0.8333, 0.1258], ["C", 0.0, 0.3333, 0.1258], ["Si", 0.1667, 0.6667, 0.1678], ["Si", 0.3333, 0.0, 0.1678], ["Si", 0.1667, 0.1667, 0.1678], ["Si", 0.3333, 0.5, 0.1678], ["Si", 0.5, 0.8333, 0.1678], ["Si", 0.5, 0.3333, 0.1678], ["Si", 0.6667, 0.6667, 0.1678], ["Si", 0.8333, 0.0, 0.1678], ["Si", 0.6667, 0.1667, 0.1678], ["Si", 0.8333, 0.5, 0.1678], ["Si", 0.0, 0.8333, 0.1678], ["Si", 0.0, 0.3333, 0.1678], ["C", 1.0, 0.5, 0.1816], ["C", 0.1667, 0.8333, 0.1816], ["C", 0.0, 0.0, 0.1816], ["C", 0.1667, 0.3333, 0.1816], ["C", 0.3333, 0.6667, 0.1816], ["C", 0.3333, 0.1667, 0.1816], ["C", 0.5, 0.5, 0.1816], ["C", 0.6667, 0.8333, 0.1816], ["C", 0.5, 1.0, 0.1816], ["C", 0.6667, 0.3333, 0.1816], ["C", 0.8333, 0.6667, 0.1816], ["C", 0.8333, 0.1667, 0.1816], ["Si", 1.0, 0.5, 0.2237], ["Si", 0.1667, 0.8333, 0.2237], ["Si", 0.0, 0.0, 0.2237], ["Si", 0.1667, 0.3333, 0.2237], ["Si", 0.3333, 0.6667, 0.2237], ["Si", 0.3333, 0.1667, 0.2237], ["Si", 0.5, 0.5, 0.2237], ["Si", 0.6667, 0.8333, 0.2237], ["Si", 0.5, 1.0, 0.2237], ["Si", 0.6667, 0.3333, 0.2237], ["Si", 0.8333, 0.6667, 0.2237], ["Si", 0.8333, 0.1667, 0.2237], ["C", 0.1667, 0.6667, 0.2377], ["C", 0.3333, 0.0, 0.2377], ["C", 0.1667, 0.1667, 0.2377], ["C", 0.3333, 0.5, 0.2377], ["C", 0.5, 0.8333, 0.2377], ["C", 0.5, 0.3333, 0.2377], ["C", 0.6667, 0.6667, 0.2377], ["C", 0.8333, 0.0, 0.2377], ["C", 0.6667, 0.1667, 0.2377], ["C", 0.8333, 0.5, 0.2377], ["C", 0.0, 0.8333, 0.2377], ["C", 0.0, 0.3333, 0.2377], ["H", 0.1667, 0.6667, 0.2614], ["H", 0.3333, 0.0, 0.2614], ["H", 0.1667, 0.1667, 0.2614], ["H", 0.3333, 0.5, 0.2614], ["H", 0.5, 0.8333, 0.2614], ["H", 0.5, 0.3333, 0.2614], ["H", 0.6667, 0.6667, 0.2614], ["H", 0.8333, 0.0, 0.2614], ["H", 0.6667, 0.1667, 0.2614], ["H", 0.8333, 0.5, 0.2614], ["H", 0.0, 0.8333, 0.2614], ["H", 0.0, 0.3333, 0.2614], ["O", 0.4791, 0.186, 0.6953], ["O", 0.6787, 0.1122, 0.7977], ["Ti", 0.4092, 0.3321, 0.782], ["Ti", 0.1875, 0.6799, 0.6735], ["O", 0.213, 0.5324, 0.6973], ["Ti", 0.6694, 0.2434, 0.8214], ["O", 0.4758, 0.4814, 0.9641], ["O", 0.4787, 0.3446, 0.9134], ["O", 0.698, 0.8448, 0.7552], ["O", 0.2604, 0.3343, 0.8551], ["O", 0.5466, 0.677, 0.7033], ["Ti", 0.0399, 0.524, 0.8383], ["O", 0.8602, 0.3765, 0.8301], ["O", 0.84, 0.1932, 0.6446], ["O", 0.0505, 0.2352, 0.8053], ["O", 0.5816, 0.3497, 0.8054], ["O", 0.0039, 0.9742, 0.6457], ["O", 0.8022, 0.1408, 0.7406], ["O", 0.0026, 0.3385, 0.9179], ["Ti", 0.323, 0.8371, 0.9404], ["O", 0.8667, 0.7076, 0.7506], ["O", 0.3172, 0.6623, 0.9642], ["O", 0.0348, 0.6953, 0.6885], ["O", 0.5065, 0.9739, 0.7485], ["O", 0.541, 0.6418, 0.8557], ["Ti", 0.5495, 0.3568, 0.7177], ["O", 0.9926, 0.4226, 0.7626], ["Ti", 0.0412, 0.8577, 0.7614], ["Ti", 0.1412, 0.1752, 0.8324], ["Ti", 0.611, 0.5248, 0.8287], ["O", 0.8328, 0.8, 0.6964], ["O", 0.5645, 0.8906, 0.884], ["O", 0.2791, 0.1933, 0.8049], ["Ti", 0.7171, 0.712, 0.7325], ["O", 0.6553, 0.4597, 0.8628], ["O", 0.5454, 0.5246, 0.7469], ["O", 0.2843, 0.4542, 0.9152], ["Ti", 0.6527, 0.6618, 0.6687], ["Ti", 0.9875, 0.9971, 0.8882], ["O", 0.9954, 0.1663, 0.866], ["O", 0.6626, 0.5153, 0.6967], ["O", 0.1381, 0.1643, 0.9131], ["Ti", 0.6598, 0.4838, 0.902], ["O", 0.5169, 0.5172, 0.6449], ["Ti", 0.2034, 0.1458, 0.7194], ["Ti", 0.9561, 0.8044, 0.8344], ["O", 0.2661, 0.3926, 0.7602], ["O", 0.1902, 0.8248, 0.7549], ["Ti", 0.8231, 0.8157, 0.9396], ["O", 0.681, 0.3433, 0.7425], ["Ti", 0.6591, 0.787, 0.8803], ["Ti", 0.3478, 0.3461, 0.9387], ["Ti", 0.1268, 0.3252, 0.8861], ["O", 0.3076, 0.6695, 0.6444], ["Ti", 0.1249, 0.3965, 0.7822], ["Ti", 0.8412, 0.3469, 0.6613], ["Ti", 0.6744, 0.0038, 0.7637], ["O", 0.1666, 0.3328, 0.6436], ["Ti", 0.3976, 0.5478, 0.7284], ["O", 0.1731, 0.8369, 0.6451], ["Ti", 0.9927, 0.8341, 0.673], ["O", 0.166, 0.3331, 0.9644], ["O", 0.4847, 0.0112, 0.6452], ["O", 0.1853, 0.5412, 0.8114], ["O", 0.3258, 0.8432, 0.6951], ["O", 0.3784, 0.2314, 0.7461], ["O", 0.8377, 0.683, 0.9637], ["O", 0.6902, 0.8316, 0.9637], ["O", 0.0015, 0.8697, 0.9136], ["O", 0.0811, 0.2036, 0.7032], ["O", 0.3532, 0.6714, 0.7477], ["Mg", 0.3379, 0.5356, 0.8389], ["O", 0.0954, 0.9982, 0.8527], ["O", 0.316, 0.1742, 0.9628], ["O", 0.778, 0.6692, 0.8172], ["O", 0.6858, 0.343, 0.6444], ["O", 0.6627, 0.8106, 0.6458], ["O", 0.1352, 0.4881, 0.8671], ["O", 0.1823, 0.8505, 0.963], ["O", 0.8894, 0.3676, 0.6997], ["O", 0.0317, 0.6888, 0.8434], ["O", 0.3528, 0.3734, 0.7024], ["O", 0.832, 0.8522, 0.8609], ["O", 0.6864, 0.6736, 0.9103], ["O", 0.0309, 0.8915, 0.8002], ["Ti", 0.5434, 0.048, 0.8895], ["Ti", 0.3386, 0.8254, 0.7359], ["O", 0.8286, 0.9657, 0.9121], ["O", 0.0768, 0.0296, 0.7471], ["O", 0.0039, 0.5024, 0.644], ["O", 0.684, 0.3276, 0.964], ["O", 0.4781, 0.965, 0.9641], ["Ti", 0.8387, 0.3265, 0.7377], ["Mg", 0.1653, 0.0077, 0.9388], ["Mg", 0.9804, 0.1584, 0.9415], ["O", 0.1784, 0.0008, 0.6937], ["O", 0.8322, 0.6807, 0.6455], ["O", 0.5689, 0.1408, 0.8537], ["O", 0.3679, 0.9707, 0.9106], ["O", 0.6876, 0.1723, 0.9125], ["Ti", 0.1636, 0.5126, 0.9375], ["O", 0.809, 0.4648, 0.9136], ["O", 0.4464, 0.4933, 0.8073], ["O", 0.2035, 0.6695, 0.9173], ["Ti", 0.8106, 0.3214, 0.9369], ["Ti", 0.1957, 0.3643, 0.6825], ["Ti", 0.3642, 0.0419, 0.6701], ["O", 0.0015, 0.4875, 0.9633], ["O", 0.8372, 0.1803, 0.9643], ["O", 0.3312, 0.1538, 0.6443], ["O", 0.993, 0.9957, 0.9638]]}, "definitions": "The barrier for holes is the channel's valence edge less the insulator's, and that for electrons is the insulator's conduction edge less the channel's. By our own rule, the glass's valence edge passes over one filled level for every 20 anions, which in oxides usually puts it 0.2 to 0.7 eV under the highest, and with nitrogen can put it further. Its conduction edge passes over up to as many empty levels that are spread over fewer than ten atoms.", "run_times": ["r²SCAN and HSE06 on the channel's crystal (8 atoms): 8 s on 16 vCPUs (Intel Xeon).", "melt, quench and vibrations of the glass with PET-MAD, 6 runs (107 atoms): 1,479 to 1,655 s each on 4 vCPUs (Intel Xeon).", "r²SCAN relaxation of the glass in the DFT code, 6 runs (107 atoms): 259 to 1,138 s each on 16 vCPUs (Intel Xeon).", "levels of the glass in the DFT code, once with HSE06 and twice with dielectric-dependent PBE0, 6 runs (107 atoms): 349 to 669 s each on 16 vCPUs (AMD EPYC, Intel Xeon).", "melt and quench of the insulator on the channel with PET-MAD, 10 runs (279 atoms): 1,366 to 5,157 s each on 16 vCPUs (AMD EPYC).", "r²SCAN relaxation of the stack in the DFT code, 10 runs (375 atoms): 208 to 536 s each on 16 vCPUs (Intel Xeon)."]}